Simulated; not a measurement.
{"formula": "Y6Ni2Ir", "space_group": "Immm", "property": "orbital make-up of the electronic states", "method": {"name": "r²SCAN, with Löwdin's projections of the states", "program": "our DFT code", "known_error": "In our tests on 61 crystals, our DFT code and VASP agreed within 0.05 eV on a centre and 1 point on a share nine times in ten, but another choice of orbitals often changes a share by 10 to 60% of itself, and typically moves a centre by 0.1 eV, or by 0.3 for an early metal's d and 0.7 for a metal's p."}, "notes": ["Our DFT code projects the states on free atoms' orbitals, made orthogonal by Löwdin's method, and our own script averages over energy, so counts and shares are approximate.", "A shell's centre is the mean energy of the middle 80% of its filled states, over all its element's atoms, and its marks are the means around their 10% and 90% points. Its count includes its share of the bonds, so a formally empty shell has one too.", "Energies are from the Fermi level, and states are counted down to −12 eV, or −17 for Y 4d. A shell may have gaps between its marks, so its centre is a mean and needn't be a level. Weight in a distant band can pull a mark far out, and the centre too.", "Densities of states are of both spins, and are converged to about 5%, except beside narrow peaks and in dips. Those at the Fermi level are averaged over about 0.1 eV, so beside a steep edge they take in its tail.", "The rest of the states lies in shells that aren't named, such as most elements' outer s, or in no orbital, as between the atoms. Most metals' empty p shells aren't projected on, so their neighbours' counts and shares take in part of that weight.", "The d shell of Y is wide enough to take in part of the neighbours' states, so its weight in the filled states and at the Fermi level can be too high.", "These states are calculated without spin–orbit coupling, which would split Ir 5d."], "structure": {"cell": {"a": 9.405, "b": 9.566, "c": 9.477}, "sites": [["Y", "8l", 0, 0.3179, 0.2587], ["Y", "8m", 0.19, 0, 0.1695], ["Y", "8n", 0.2613, 0.3267, 0], ["Ni", "4g", 0, 0.1638, 0], ["Ni", "4i", 0, 0, 0.3832], ["Ir", "2b", 0, 0.5, 0.5], ["Ir", "2d", 0.5, 0, 0.5]], "relaxed_in": "r²SCAN", "starting_structure": "a calculated one from the Alexandria database"}, "values": {"filled_shells": {"Y 4d": {"electrons_per_atom": 2.1, "centre_eV": -1.62, "lower_mark_eV": -3.3, "upper_mark_eV": -0.2}, "Ni 3d": {"electrons_per_atom": 8.9, "centre_eV": -1.96, "lower_mark_eV": -2.8, "upper_mark_eV": -1.1}, "Ir 5d": {"electrons_per_atom": 8.1, "centre_eV": -2.46, "lower_mark_eV": -3.1, "upper_mark_eV": -1.6}}, "states_at_the_fermi_level_per_eV_per_atom": 0.75, "mean_states_per_eV_per_atom_in_ranges_from_the_fermi_level": {"−1.5 to 0 eV": 0.84, "−0.3 to 0 eV": 1.02, "0 to 0.3 eV": 0.71, "0 to 1.5 eV": 0.93}, "shares_at_the_fermi_level_percent": {"Y 4d": 69, "Ni 3d": 11, "Ir 5d": 3, "the rest": 17}, "states_at_the_fermi_level_per_eV_per_atom_of_its_element": {"Y 4d": 0.78, "Ni 3d": 0.36, "Ir 5d": 0.19}}, "ground_state": {"method": "r²SCAN", "program": "our DFT code", "energy_above_hull_meV_per_atom": 45, "magnetic_order": "none"}, "notes_on_the_results": {"notes": ["Within 1.5 eV of the Fermi level the density of states, per eV and atom and averaged over about 0.1 eV, is highest (1.83) at +1.35 eV. Within 1.5 eV of the Fermi level it is lowest (0.57) at −0.95 eV."]}, "run_times": {"this_property": ["Our DFT code, r²SCAN single point with density of states (18 atoms, 6×6×6 k-mesh, 10×10×10 k-mesh for the density of states): 2.4 min on 16 vCPUs (Intel Xeon)."]}}